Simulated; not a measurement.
{"formula": "Tl2Ba2CuO6", "space_group": "Cmce", "property": "relaxed structure and formation energy", "method": {"name": "r²SCAN", "program": "our DFT code", "known_error": "On oxides and halides in our tests, it missed measured formation enthalpies by 0.07 eV per atom and volumes by 1% on average. Its competing phases and elements may have used any of our builds. Put on one zero, their energies agreed within 0.13 meV per atom in nine of ten, but about one magnetic run in fifty ended in another state."}, "notes": ["A learned potential took the relaxation's first steps, and DFT finished it. No distortion of lower symmetry was looked for, except any that an order of spins or orbitals brings, so the crystal may be unstable against one.", "The values with spin–orbit coupling rest on a further run, with no atom moved and the spins started along c. All the others leave it out. In our tests on six compounds, our DFT code and VASP differed by 0.01 eV per atom on average in the coupling's effect on the formation energy.", "The hull is built from a list of measured and predicted phases of these elements, in the same method. Most of those were relaxed by a learned potential and then loosely by DFT, which in a few left the potential's cell as it was.", "In our tests the cohesive energies of 22 transition metals missed by 0.4 eV per atom on average, and a compound carries its elements' errors in proportion.", "Without spin–orbit coupling, which lowers free atoms of Tl, Pb, Bi and Po, the cohesive energy is too high.", "The states at the Fermi level are averaged over about 0.1 eV.", "A label such as O1 counts that element's sites, in the structure's order.", "r²SCAN binds monovalent Cu in oxides too weakly against divalent Cu and the metal, by about 0.1 eV for each Cu atom in our test against measurement. So it makes Cu₂O unstable against CuO and Cu, though the real one is stable.", "Without a U, r²SCAN can turn an insulating oxide or halide with moments into a metal.", "r²SCAN can give a metal moments that are too large, or that the real one lacks, and can choose the wrong order."], "caution": "Some of these results are doubtful; see the notes after them.", "structure": {"cell": {"a": 5.449, "b": 23.577, "c": 5.501}, "sites": [["Tl", "8f", 0, 0.202, 0.014], ["Ba", "8f", 0, 0.0807, 0.5007], ["Cu", "4a", 0, 0, 0], ["O", "8e", 0.25, 0, 0.25], ["O", "8f", 0, 0.1172, 0.0011], ["O", "8f", 0, 0.2119, 0.4598]], "relaxed_in": "r²SCAN", "before_relaxation": {"source": "a measured one from the Crystallography Open Database", "space_group": "Cmce", "cell": {"a": 5.465, "b": 23.246, "c": 5.497}, "sites": [["Tl", "8f", 0, 0.2018, 0], ["Ba", "8f", 0, 0.0822, 0.5], ["Cu", "4a", 0, 0, 0], ["O", "8e", 0.25, 0, 0.25], ["O", "8f", 0, 0.1161, 0], ["O", "8f", 0, 0.2113, 0.455]]}}, "values": {"formation_energy_eV_per_atom": -1.598, "energy_above_hull_meV_per_atom": 0, "cohesive_energy_eV_per_atom": 4.25, "band_gap_eV": 0.0, "states_at_fermi_level_per_eV_per_atom": 0.08, "unenhanced_sommerfeld_coefficient_mJ_per_K2_per_mol_of_atoms": 0.19, "density_g_per_cm3": 7.92, "volume_Å3_per_atom": 16.06, "magnetic_order": "antiferromagnetic", "kind_of_order_is_decided_in_this_method": true, "net_moment_μB_per_formula_unit": 0.0, "formation_energy_with_spin_orbit_eV_per_atom": -1.586, "band_gap_with_spin_orbit_eV": 0.0, "states_at_fermi_level_with_spin_orbit_per_eV_per_atom": 0.08, "dimensions_of_bonding": 3, "is_polar": false, "nearest_neighbours_Å": {"Cu–O": 1.94, "Tl–O": 2.0, "Ba–O": 2.71}, "neighbours": {"Tl": "5 O (2 at 2.00 to 2.05 and 3 at 2.46 to 2.74 Å, the nearest two 170° apart) [1 more O at 3.06 Å]", "Ba": "9 O at 2.71 to 3.10 Å", "Cu": "6 O (4 at 1.94 and 2 at 2.76 Å) [CuO₄ square]", "O1": "2 Cu at 1.94 Å (180° apart) and 4 Ba (2 at 2.71 and 2 at 2.72 Å)", "O2": "1 Tl at 2.00 Å, 1 Cu at 2.76 Å and 4 Ba (2 at 2.86 and 2 at 2.88 Å)", "O3": "5 Tl (1 at 2.05 and 4 at 2.46 to 3.06 Å) and 1 Ba at 3.10 Å"}, "shortest_distances_of_other_pairs_Å": {"Ba–Cu": 3.32, "Tl–Tl": 3.55, "Ba–Ba": 3.81, "Cu–Cu": 3.87, "Tl–Ba": 3.92}, "lowest_mixture_of_other_formulas": [{"formula": "Tl2BaO4", "space_group": "Pnma", "share_of_atoms": 0.636, "formation_energy_eV_per_atom": -1.443, "structure_is_from": "the Materials Project"}, {"formula": "BaCuO2", "space_group": "Cmcm", "share_of_atoms": 0.364, "formation_energy_eV_per_atom": -1.864, "structure_is_from": "the Materials Project"}], "energy_above_that_mixture_meV_per_atom": -1}, "measured": ["Measured at an unlisted temperature: a = 5.465 Å, b = 23.246 Å and c = 5.497 Å (Parise et al., Journal of Solid State Chemistry 76, 432, 1988; COD 1530546). The relaxed volume is 1.2% larger. In the measured cell, the relaxed fractional coordinates put every atom within 0.08 Å of its measured place.", "Measured on Tl2Ba2CuO6 (I4/mmm): density 8.06 g/cm³.", "Measured: volume 15.87 Å³/atom (diffraction)."], "notes_on_the_results": {"notes": ["Through its 5 O, Tl shares edges with 4 Tl and 3 Ba, and corners with 4 Tl (Tl–O–Tl 104 to 169°), 2 Ba and 1 Cu. Through its 9 O, Ba shares faces with 5 Ba and 4 Cu, edges with 3 Tl, and corners with 2 Tl and 8 Ba. Through its 6 O, Cu shares faces with 8 Ba, and corners with 2 Tl and 4 Cu (Cu–O–Cu 180°).", "The formation energy is relative to hcp Tl, bcc Ba, fcc Cu and O₂ molecules.", "Another structure of this formula, one from the Materials Project in space group I4/mmm, lies 2 meV per atom above the crystal, which counts as a tie, and has nearly the same volume.", "The relaxed crystal is itself among the listed phases, one from the Materials Project, and the Materials Project or the COD lists a sample in its space group.", "It has no gap, as the valence and conduction bands overlap, by at least 0.21 eV.", "With spin–orbit coupling it has no gap, as the valence and conduction bands overlap by at least 0.16 eV. Without it there is none, as they overlap by at least 0.21 eV. The two overlaps come from different k-points, so a change in them needn't all be the coupling's."]}, "run_times": {"relaxation_and_ground_state": ["The learned potential PET-MAD, first guess at the structure, which DFT may not use (22 atoms): 18 s on 4 vCPUs (AMD EPYC).", "Our DFT code, r²SCAN single point, 3 runs (22 atoms): from 20 s (72 k-points, light settings) to 31 s (36 k-points, spin-polarised) on 4 vCPUs (AMD EPYC), summing to 76 s.", "Our DFT code, r²SCAN single point, 17 runs (spin-polarised): from 12 s (22 atoms, 72 k-points, light settings) to 38 s (22 atoms, 270 k-points) on 16 vCPUs (AMD EPYC), summing to 6.9 min.", "Our DFT code, r²SCAN relaxation, 5 runs (22 atoms, spin-polarised): from 23 s (100 k-points, 6 steps) to 72 s (270 k-points, 5 steps) on 16 vCPUs (AMD EPYC), summing to 3.1 min.", "Our DFT code, r²SCAN single point with band energies, 2 runs (22 atoms, 270 k-points, spin-polarised): 38 s (bands at 10 k-points) and 58 s (bands at 164 k-points) on 16 vCPUs (AMD EPYC).", "Our DFT code, r²SCAN single point with density of states (22 atoms, 72 k-points, 576-point k-mesh for the density of states, spin-polarised): 59 s on 16 vCPUs (AMD EPYC).", "Our DFT code, r²SCAN+SOC single point with density of states (22 atoms, 72 k-points, 576-point k-mesh for the density of states): 1.7 min on 16 vCPUs (AMD EPYC).", "Our DFT code, r²SCAN+SOC single point with band energies (22 atoms, 72 k-points, bands at 12 k-points): 49 s on 16 vCPUs (AMD EPYC).", "Together these used 4.1 vCPU-hours."]}}